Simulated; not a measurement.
{"formula": "Zn2(AsO4)(OH)", "space_group": "Pnnm", "property": "electric field gradients and quadrupole couplings", "method": {"name": "r²SCAN", "program": "dft", "known_error": "In our tests on 74 crystals, 83 quadrupole couplings of various elements lay typically 10% from the measured ones, and within 25% four times in five, though small ones can be far off."}, "notes": ["The gradients are for atoms at rest. Vzz is the tensor's principal value of largest size. A coupling is the size of eQVzz/h, for the isotope's tabulated quadrupole moment Q (Stone, IAEA, INDC(NDS)-0833, 2021). A site's number counts its element's sites in the structure's order.", "Our tests had no ²H. Where water or a CH₃, NH₃ or NH₄ group turns, a measured coupling is an average, and can be far smaller.", "The remaining notes are on the crystal's structure and ground state.", "The gap in r²SCAN is typically 20 to 30% too narrow, by our tests."], "caution": "Some of these results are doubtful; see the notes after them.", "values": {"sites": {"Zn1": {"Vzz_1e21_V_per_m2": 5.63, "asymmetry": 0.02, "isotope": "67Zn", "quadrupole_coupling_size_MHz": 16.6, "highest_NQR_line_MHz": 4.99}, "Zn2": {"Vzz_1e21_V_per_m2": -2.94, "asymmetry": 0.22, "isotope": "67Zn", "quadrupole_coupling_size_MHz": 8.67, "highest_NQR_line_MHz": 2.57}, "H": {"Vzz_1e21_V_per_m2": 4.23, "asymmetry": 0.02, "isotope": "2H", "quadrupole_coupling_size_MHz": 0.292, "highest_NQR_line_MHz": 0.221}, "As": {"Vzz_1e21_V_per_m2": -1.8, "asymmetry": 0.99, "isotope": "75As", "quadrupole_coupling_size_MHz": 13.5, "highest_NQR_line_MHz": 7.79}, "O1": {"Vzz_1e21_V_per_m2": 12.5, "asymmetry": 0.49, "isotope": "17O", "quadrupole_coupling_size_MHz": 7.74, "highest_NQR_line_MHz": 2.23}, "O2": {"Vzz_1e21_V_per_m2": 10.5, "asymmetry": 0.23, "isotope": "17O", "quadrupole_coupling_size_MHz": 6.51, "highest_NQR_line_MHz": 1.93}, "O3": {"Vzz_1e21_V_per_m2": 13.0, "asymmetry": 0.37, "isotope": "17O", "quadrupole_coupling_size_MHz": 8.07, "highest_NQR_line_MHz": 2.36}, "O4": {"Vzz_1e21_V_per_m2": 13.3, "asymmetry": 0.52, "isotope": "17O", "quadrupole_coupling_size_MHz": 8.22, "highest_NQR_line_MHz": 2.35}}}, "structure": {"cell": {"a": 8.304, "b": 8.513, "c": 6.056}, "sites": [["Zn", "4e", 0, 0, 0.248], ["Zn", "4g", 0.1356, 0.3654, 0], ["H", "4g", 0.2147, 0.0853, 0], ["As", "4g", 0.2494, 0.7453, 0], ["O", "4g", 0.1047, 0.6059, 0], ["O", "4g", 0.1072, 0.1288, 0], ["O", "4g", 0.4268, 0.6462, 0], ["O", "8h", 0.229, 0.8636, 0.2236]], "relaxed_in": "r²SCAN", "starting_structure": "a measured one from the Crystallography Open Database"}, "ground_state": {"method": "r²SCAN", "program": "dft", "energy_above_hull_meV_per_atom": 0, "magnetic_order": "none"}, "notes_on_the_results": {"notes": ["By Löwdin's projections, As's p orbital along the axis of Vzz holds 0.67 electrons, and the two across it 0.66 each on average. These counts move charge from anions to cations, so they compare only between sites with like neighbours, and to about 0.03 electron. In our tests an imbalance of under 0.2 electron followed the gradient poorly.", "Where the asymmetry is near 1, Vzz's sign and axis say little."]}, "run_times": {"this_property": ["r²SCAN single point with electric field gradients (36 atoms, 96 k-points): 11 s on 16 vCPUs (AMD EPYC).", "r²SCAN single point (36 atoms, 96 k-points): 23 s on 16 vCPUs (AMD EPYC).", "Together these used 9.1 vCPU-minutes."]}}